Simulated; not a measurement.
{"formula": "Rb6Br5", "space_group": "C2/m", "property": "relaxed structure and formation energy", "method": {"name": "r²SCAN+rVV10", "program": "dft"}, "notes": ["The hull is built from a list of measured and predicted phases of these elements, in the same method. Most of those were relaxed by a learned potential and then loosely by DFT, which in a few left the potential's cell as it was.", "A label such as Rb1 counts that element's sites, in the structure's order.", "The formation energy is relative to bcc Rb and solid Br₂.", "Our list of phases has no other structure of this formula, so none was compared.", "Without a U, r²SCAN+rVV10 can turn an insulating oxide or halide with moments into a metal.", "r²SCAN+rVV10 can give a metal moments that are too large, or that the real one lacks, and can choose the wrong order."], "caution": "Some of these results are doubtful; see the notes after them.", "structure": {"cell": {"a": 8.408, "b": 14.56, "c": 8.407, "beta": 109.51}, "sites": [["Rb", "4i", 0.2506, 0, 0.7507], ["Rb", "8j", 0.2507, 0.1663, 0.2508], ["Br", "2a", 0, 0, 0], ["Br", "4g", 0, 0.3321, 0], ["Br", "4h", 0, 0.1664, 0.5]], "relaxed_in": "r²SCAN+rVV10", "before_relaxation": {"source": "a calculated one from the Alexandria database", "space_group": "C2/m", "cell": {"a": 8.614, "b": 14.921, "c": 8.61, "beta": 109.44}, "sites": [["Rb", "4i", 0.2469, 0, 0.7521], ["Rb", "8j", 0.2475, 0.1684, 0.2485], ["Br", "2a", 0, 0, 0], ["Br", "4g", 0, 0.3344, 0], ["Br", "4h", 0, 0.1669, 0.5]]}}, "values": {"formation_energy_eV_per_atom": -1.772, "energy_above_hull_meV_per_atom": 33, "cohesive_energy_eV_per_atom": 2.9, "band_gap_eV": 0.0, "states_at_fermi_level_per_eV_per_atom": 0.04, "unenhanced_sommerfeld_coefficient_mJ_per_K2_per_mol_of_atoms": 0.09, "density_g_per_cm3": 3.12, "volume_Å3_per_atom": 44.1, "magnetic_order": "ferromagnetic", "kind_of_order_is_decided_in_this_method": true, "net_moment_μB_per_formula_unit": 0.99, "dimensions_of_bonding": 3, "is_polar": false, "nearest_neighbours_Å": {"Rb–Br": 3.43}, "neighbours": {"Rb1": "5 Br (3 at 3.43 and 2 at 3.44 Å) [RbBr₅ square pyramid]", "Rb2": "5 Br at 3.43 Å [RbBr₅ square pyramid]", "Br1": "6 Rb at 3.43 Å", "Br2": "6 Rb (4 at 3.43 and 2 at 3.44 Å)", "Br3": "6 Rb at 3.43 Å"}, "lowest_mixture_of_other_formulas": [{"formula": "RbBr", "space_group": "Pm-3m", "share_of_atoms": 0.909, "formation_energy_eV_per_atom": -1.985, "structure_is_from": "the Materials Project"}, {"formula": "Rb", "share_of_atoms": 0.091}], "energy_above_that_mixture_meV_per_atom": 33}, "notes_on_the_results": {"notes": ["DFT reaches this structure both by itself and after a learned potential has taken the relaxation's first steps. No distortion of lower symmetry was looked for, except any that an order of spins or orbitals brings, so the crystal may be unstable against one.", "The states at the Fermi level are averaged over about 0.1 eV. Its bands overlap so little that this average may be what gives it most of them, so they and the Sommerfeld coefficient are only rough.", "The RbBr in the mixture lies 3 meV per atom below its usual form, which is in space group Fm-3m (COD 9009737).", "Any gap is under 0.05 eV, as the valence and conduction bands touch or nearly do."], "on_the_method": {"known_error": "On compounds with a large volume per atom in our tests, it missed measured formation enthalpies by 0.06 eV per atom and volumes by 1.7% on average. Its competing phases and elements may have used any of our builds. Put on one zero, their energies agreed within 0.13 meV per atom in nine of ten, but about one magnetic run in fifty ended in another state."}}, "run_times": {"relaxation_and_ground_state": ["The learned potential PET-MAD, first guess at the structure, which DFT may not use (11 atoms): 11 s on 4 vCPUs (Intel Xeon).", "r²SCAN+rVV10 single point, 3 runs (11 atoms): from 14 s (63 k-points, light settings) to 22 s (3×3×3 k-mesh, spin-polarised) on 4 vCPUs (Intel Xeon), summing to 54 s.", "r²SCAN+rVV10 single point, 8 runs (spin-polarised, light settings): from 4 s (11 atoms, 63 k-points) to 11 s (11 atoms, 4×4×4 k-mesh) on 16 vCPUs, summing to 68 s.", "r²SCAN+rVV10 relaxation, 6 runs (11 atoms): from 7 s (192 k-points, 2 steps) to 28 s (100 k-points, spin-polarised, 5 steps) on 16 vCPUs, summing to 97 s.", "r²SCAN+rVV10 single point with band energies, 3 runs (11 atoms, 192 k-points, spin-polarised): from 18 s (bands at 5 k-points) to 33 s (bands at 150 k-points) on 16 vCPUs (Intel Xeon), summing to 82 s.", "Together these used 70 vCPU-minutes."]}}